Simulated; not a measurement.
{"formula": "La2Cu3Ga5", "space_group": "P-4m2", "property": "Bader charges", "method": {"name": "r²SCAN, with Bader's analysis of the density", "program": "our DFT code", "known_error": "In our tests on over 100 crystals, our DFT code's and VASP's mean charges of an element differed by 0.01 e in the median, and by about 0.3 e at most, in perchlorates, where our DFT code's match a calculation with all the electrons."}, "notes": ["Sites are numbered by element in the order of the structure's list, and are given only where an element's atoms differ by 0.05 e or more.", "A Bader charge is not an oxidation state: in a salt it's usually smaller, and in an alloy it also counts how the atoms share the space.", "Our own script averages the atoms' charges, and gives any maximum of the density on a bond between two like atoms of a non-metal or metalloid to those atoms.", "Electrons between the atoms, as in an electride, count as an atom's unless the density has a maximum there."], "values": {"mean_charges_e": {"La": 1.49, "Cu": -0.44, "Ga": -0.33}, "charges_of_unlike_sites_e": {"Cu1": -0.29, "Cu2": -0.52, "Ga1": -0.26, "Ga2": -0.31, "Ga3": -0.3, "Ga4": -0.39}, "mean_basin_volumes_Å3": {"La": 22.4, "Cu": 16.2, "Ga": 19.1}}, "structure": {"cell": {"a": 4.336, "c": 10.038}, "sites": [["La", "2g", 0, 0.5, 0.2365], ["Cu", "1a", 0, 0, 0], ["Cu", "2g", 0, 0.5, 0.8882], ["Ga", "1b", 0.5, 0.5, 0], ["Ga", "1c", 0.5, 0.5, 0.5], ["Ga", "1d", 0, 0, 0.5], ["Ga", "2g", 0, 0.5, 0.6497]], "relaxed_in": "r²SCAN", "starting_structure": "a calculated one from the Alexandria database"}, "ground_state": {"method": "r²SCAN", "program": "our DFT code", "energy_above_hull_meV_per_atom": 74, "magnetic_order": "none"}, "notes_on_the_results": {"notes": ["The remaining notes are on the crystal's structure and ground state.", "Another structure of this formula, one from Alexandria in space group Ibam, lies 74 meV per atom below the crystal."]}, "run_times": {"this_property": ["Our DFT code, r²SCAN single point with Bader charges (10 atoms, 486 k-points): 71 s on 4 vCPUs (Intel Xeon)."]}}